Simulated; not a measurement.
{"formula": "LiNpTi2O8", "space_group": "C2/m", "property": "Mössbauer parameters", "of": {"nucleus": "237Np"}, "method": {"name": "r²SCAN", "program": "dft", "known_error": "In our tests its isomer shifts missed 6 measured ones by 6 mm/s on average, of a range of 92."}, "notes": ["The parameters are for atoms at rest. They are calculated with harder PAW data than usual. Velocities are for the γ ray of 59.54 keV. The coupling is eQVzz, for the ground level's tabulated quadrupole moment Q of +3886 mb (Stone, IAEA, INDC(NDS)-0833, 2021).", "The isomer shift is against NpAl₂, from the density at the nucleus by a straight line that is fitted to the measured shifts of 6 sites. So few sites, of which only one is in a metal, make the known error itself unsure. The one of Np(VI) was missed by 16 mm/s when it was left out of the fit. We haven't compared this nucleus's calculated couplings with measured ones.", "Spin–orbit coupling is left out, which can move the gradients at and beside Np. In our tests it moved some heavy elements' by next to nothing, and Bi's in Bi₂Se₃ by over half.", "The remaining notes are on the crystal's structure and ground state.", "Where empty 5f levels set the gap, that in r²SCAN can be far narrower than a hybrid functional's, and we haven't tested it against measurement.", "With spin–orbit coupling a gap in r²SCAN is usually too narrow, so it needn't be nearer the real one than the gap without."], "structure": {"cell": {"a": 6.819, "b": 6.791, "c": 5.975, "beta": 92.11}, "sites": [["Li", "2a", 0, 0, 0], ["Np", "2c", 0, 0, 0.5], ["Ti", "4i", 0.4708, 0, 0.2297], ["O", "4g", 0, 0.3187, 0], ["O", "4h", 0, 0.311, 0.5], ["O", "4i", 0.1949, 0, 0.724], ["O", "4i", 0.2014, 0, 0.247]], "relaxed_in": "r²SCAN", "starting_structure": "a calculated one from the Alexandria database"}, "values": {"sites": {"Np": {"isomer_shift_mm_per_s": -82, "quadrupole_coupling_mm_per_s": 184.36, "Vzz_1e21_V_per_m2": 94.2, "asymmetry": 0.08, "Vzz_axis": "towards a neighbouring O"}}}, "ground_state": {"method": "r²SCAN", "program": "dft", "energy_above_hull_meV_per_atom": 79, "magnetic_order": "none"}, "run_times": {"this_property": ["r²SCAN single point with electric field gradients (12 atoms, 288 k-points, 800 eV cutoff): 22 s on 4 vCPUs (AMD EPYC)."]}}